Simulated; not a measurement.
{"formula": "NaMgH3", "space_group": "Pnma", "property": "refractive index and optical absorption", "method": {"name": "r²SCAN by independent particles, moved to HSE06's gap, without excitons, local fields, phonons or spin–orbit coupling", "program": "dft", "known_error": "In our tests on 54 crystals with direct gaps over 1.2 eV, it missed the refractive index measured below the gap by 3% on average, while Abbe numbers were about a quarter too high, and absorption near the edge was often only half the measured."}, "notes": ["The remaining notes are on the crystal's structure and ground state.", "The gap in r²SCAN is typically 20 to 30% too narrow, by our tests."], "structure": {"cell": {"a": 5.414, "b": 7.604, "c": 5.333}, "sites": [["Na", "4c", 0.0317, 0.25, 0.494], ["Mg", "4a", 0, 0, 0], ["H", "4c", -0.0245, 0.25, 0.92], ["H", "8d", 0.2074, 0.5418, 0.7062]], "relaxed_in": "r²SCAN", "starting_structure": "a measured one, of the deuterated compound, from the Crystallography Open Database"}, "values": {"refractive_index_at_long_wavelengths": 1.79, "electronic_permittivity": 3.19, "refractive_index_at_589_nm": 1.84, "birefringence_at_long_wavelengths": 0.001, "birefringence_at_589_nm": 0.001, "abbe_number": 23, "onset_of_direct_absorption_at_1_per_μm_eV": 5.14, "onset_above_band_gap_eV": 0.61, "onset_of_direct_absorption_at_10_per_μm_eV": 5.57, "direct_absorption_at_589_nm_per_μm": 0, "efficiency_of_an_ideal_solar_cell_0.5_μm_thick_by_direct_absorption_percent": 0.0}, "ground_state": {"method": "r²SCAN", "program": "dft", "energy_above_hull_meV_per_atom": 0, "magnetic_order": "none"}, "notes_on_the_results": {"notes": ["Every transition is moved up by 0.39 eV, which makes the least direct gap 4.53 eV, as in HSE06. That is also its band gap.", "The transition across r²SCAN's least direct gap, at Γ, is forbidden or nearly so: its Kane energy 2|p|²/m is under 0.01 eV. The first transition at that point whose mean Kane energy is 1 eV or more lies 1.69 eV higher.", "Direct absorption that is under 1 per μm, but can still matter in a thick piece, begins at the least direct gap of 4.53 eV.", "The polarisations' onsets lie close together: their spread, from where one reaches 1 per μm to where all do, is 0.03 eV.", "Up to 12 eV, the mean ε₂, smoothed, has peaks of 8.5 at 6.6 eV and 9.0 at 7.3 eV.", "The onsets share the error of HSE06's gap. In our tests on crystals other than halides to which it gave 4 to 6 eV, HSE06 missed 14 measured band gaps by 0.4 eV on average, nearly always too narrow, and 28 edges of absorption by as much, either way."]}, "run_times": {"this_property": ["HSE06 single point with band energies (20 atoms, 24 k-points, bands at 3 k-points): 35 s on 16 vCPUs (Intel Xeon).", "r²SCAN single point with independent-particle optics, 2 runs (20 atoms, 90 k-points): 9 s (1 k-point for the optics, 32 empty bands) and 77 s (52 empty bands) on 4 vCPUs (AMD EPYC).", "Together these used 15 vCPU-minutes."]}}